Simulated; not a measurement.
{"formula": "FrAmS2", "space_group": "R-3m", "property": "electric field gradients and quadrupole couplings", "method": {"name": "r²SCAN+rVV10", "program": "dft", "known_error": "In our tests on 74 crystals, none a known magnet or with a U, 83 quadrupole couplings lay typically 10% from the measured ones, but small ones can be far off, and in four salts with nearly degenerate d orbitals Fe's Mössbauer splittings were mostly 1.6 to 3 times too large."}, "notes": ["The gradients are for atoms at rest. Vzz is the tensor's principal value of largest size. A coupling is the size of eQVzz/h, for the isotope's tabulated quadrupole moment Q (Stone, IAEA, INDC(NDS)-0833, 2021).", "Spin–orbit coupling is left out, which can move the gradients at and beside Am. In our tests it moved some heavy elements' by next to nothing, and Bi's in Bi₂Se₃ by over half.", "We haven't compared a gradient at Fr with measurement, so the known error doesn't cover it.", "The gradients are those of the magnetic state, whose order, uneven filling of the orbitals or slight distortion can give a site a gradient or an asymmetry that the structure's symmetry forbids. Where it makes a site's atoms differ, the largest is given. An NQR line leaves out the hyperfine field of that order, which would split it.", "The remaining notes are on the crystal's structure and ground state.", "Nearly all the compounds of Am and Fr from which the hull is built are copies of like elements' compounds, so a missing competing phase is likelier than usual.", "A partly filled 5f shell has several states in r²SCAN, and a calculation can end in one that is up to 0.1 eV per atom above the lowest, with another gap and another ranking of the magnetic orders. In our tests, r²SCAN's volumes for metals with moments on americium ran from 4 to 15% too large. In our tests against measurement, r²SCAN bound trivalent americium too weakly, by about 0.8 eV for each Am atom, and tetravalent by 0.4. So it can make americium divalent where it really isn't.", "The ground state's moments on americium are the spins alone, without the orbital moments that spin–orbit coupling brings. In trivalent americium, the usual kind, the orbital moment cancels the spin, so americium may really have no moment.", "DFT can miss strong correlation in the 5f bands of americium, so the real states at the Fermi level may be quite different.", "r²SCAN+rVV10 can give a metal moments that are too large, or that the real one lacks, and can choose the wrong order."], "caution": "Some of these results are doubtful; see the notes after them.", "values": {"sites": {"Fr": {"Vzz_1e21_V_per_m2": -40.8, "asymmetry": 0.0}, "Am": {"Vzz_1e21_V_per_m2": null}, "S": {"Vzz_1e21_V_per_m2": 1.05, "asymmetry": 0.0, "Vzz_axis": "along c", "isotope": "33S", "quadrupole_coupling_size_MHz": 1.76, "highest_NQR_line_MHz": 0.882}}}, "structure": {"cell": {"a": 4.199, "c": 24.249}, "sites": [["Fr", "3a", 0, 0, 0], ["Am", "3b", 0, 0, 0.5], ["S", "6c", 0, 0, 0.2258]], "relaxed_in": "r²SCAN+rVV10", "starting_structure": "a guess, made by putting other elements into another crystal's structure, with its cell estimated from like compounds, by learned potentials and a fit to DFT's volumes"}, "ground_state": {"method": "r²SCAN+rVV10", "program": "dft", "energy_above_hull_meV_per_atom": 0, "magnetic_order": "ferromagnetic", "kind_of_order_is_decided_in_this_method": false}, "notes_on_the_results": {"notes": ["In 10²¹ V/m², Vzz comes out as +16.6 (asymmetry 0.00) at Am. That isn't given as a value, since the f shell may be partly filled, and this calculation can't be relied on for which of its orbitals are filled.", "By Löwdin's projections, S's p orbital along the axis of Vzz holds 1.61 electrons, and the two across it 1.60 each on average. These counts move charge from anions to cations, so they compare only between sites with like neighbours, and to about 0.03 electron. In our tests an imbalance of under 0.2 electron followed the gradient poorly.", "At Fr, a coarser mesh of k-points may change the gradient by up to a quarter, or by 0.04 × 10²¹ V/m² where it is small.", "The remaining notes are on the crystal's structure and ground state.", "The magnetic order is undecided, since the lowest states are too close to rank with confidence."]}, "run_times": {"this_property": ["r²SCAN+rVV10 single point with electric field gradients, 2 runs (4 atoms, spin-polarised): 63 s (3,200 k-points) and 2.1 min (10,584 k-points) on 16 vCPUs (Intel Xeon).", "r²SCAN+rVV10 single point (4 atoms, 2,048 k-points, spin-polarised): 37 s on 16 vCPUs (Intel Xeon).", "Together these used 61 vCPU-minutes."]}}